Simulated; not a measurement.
{"formula": "Zr6CoZn2", "space_group": "P-62m", "property": "Bader charges", "method": {"name": "r²SCAN, with Bader's analysis of the density", "program": "our DFT code", "known_error": "In our tests on over 100 crystals, our DFT code's and VASP's mean charges of an element differed by 0.01 e in the median, and by about 0.3 e at most, in perchlorates, where our DFT code's match a calculation with all the electrons."}, "notes": ["A Bader charge is not an oxidation state: in a salt it's usually smaller, and in an alloy it also counts how the atoms share the space.", "Our own script averages the atoms' charges, and gives any maximum of the density on a bond between two like atoms of a non-metal or metalloid to those atoms.", "Electrons between the atoms, as in an electride, count as an atom's unless the density has a maximum there.", "The remaining notes are on the crystal's structure and ground state.", "r²SCAN puts the magnetic metals Cr, Fe and Co too low in energy beside many of their compounds, so one that has been made can seem unstable, most of all where that element is among its competing phases."], "structure": {"cell": {"a": 7.908, "c": 3.266}, "sites": [["Zr", "3f", 0.4015, 0, 0], ["Zr", "3g", 0.7516, 0, 0.5], ["Co", "1a", 0, 0, 0], ["Zn", "2d", "1/3", "2/3", 0.5]], "relaxed_in": "r²SCAN", "starting_structure": "a calculated one from the Alexandria database"}, "values": {"mean_charges_e": {"Zr": 0.8, "Co": -1.99, "Zn": -1.39}, "mean_basin_volumes_Å3": {"Zr": 18.6, "Co": 20.1, "Zn": 22.4}}, "ground_state": {"method": "r²SCAN", "program": "our DFT code", "energy_above_hull_meV_per_atom": 22, "magnetic_order": "none"}, "run_times": {"this_property": ["Our DFT code, r²SCAN single point with Bader charges (9 atoms, 735 k-points): 37 s on 4 vCPUs (AMD EPYC)."]}}